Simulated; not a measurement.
{"formula": "ZrFe4B4", "space_group": "P4_2/nmc", "property": "orbital make-up of the electronic states", "method": {"name": "r²SCAN, with Löwdin's projections of the states", "program": "our DFT code", "known_error": "In our tests on 61 crystals, our DFT code and VASP agreed within 0.05 eV on a centre and 1 point on a share nine times in ten, but another choice of orbitals often changes a share by 10 to 60% of itself, and typically moves a centre by 0.1 eV, or by 0.3 for an early metal's d and 0.7 for a metal's p."}, "notes": ["Our DFT code projects the states on free atoms' orbitals, made orthogonal by Löwdin's method, and our own script averages over energy, so counts and shares are approximate.", "A shell's centre is the mean energy of the middle 80% of its filled states, over all its element's atoms, and its marks are the means around their 10% and 90% points. Its count includes its share of the bonds, so a formally empty shell has one too.", "Energies are from the Fermi level, and states are counted down to −12 eV, or −17 for Zr 4d and B 2p. A shell may have gaps between its marks, so its centre is a mean and needn't be a level. Weight in a distant band can pull a mark far out, and the centre too.", "Densities of states are of both spins, and are converged to about 5%, except beside narrow peaks and in dips. Those at the Fermi level are averaged over about 0.1 eV, so beside a steep edge they take in its tail.", "The rest of the states lies in shells that aren't named, such as most elements' outer s, or in no orbital, as between the atoms. Most metals' empty p shells aren't projected on, so their neighbours' counts and shares take in part of that weight.", "The remaining notes are on the crystal's structure and ground state.", "r²SCAN puts the magnetic metals Cr, Fe and Co too low in energy beside many of their compounds, so one that has been made can seem unstable, most of all where that element is among its competing phases."], "caution": "The crystal's structure or ground state is in some doubt; see the notes after the results.", "values": {"filled_shells": {"Zr 4d": {"electrons_per_atom": 2.9, "centre_eV": -2.95, "lower_mark_eV": -7.8, "upper_mark_eV": -0.5}, "Fe 3d": {"electrons_per_atom": 6.9, "centre_eV": -2.16, "lower_mark_eV": -5.0, "upper_mark_eV": -0.4}, "B 2p": {"electrons_per_atom": 2.6, "centre_eV": -4.42, "lower_mark_eV": -7.9, "upper_mark_eV": -1.7}}, "states_at_the_fermi_level_per_eV_per_atom": 0.31, "mean_states_per_eV_per_atom_in_ranges_from_the_fermi_level": {"−1.5 to 0 eV": 1.02, "−0.3 to 0 eV": 0.81, "0 to 0.3 eV": 0.2, "0 to 1.5 eV": 0.44}, "shares_at_the_fermi_level_percent": {"Fe 3d": 81, "B 2p": 9, "Zr 4d": 5, "the rest": 5}, "states_at_the_fermi_level_per_eV_per_atom_of_its_element": {"Zr 4d": 0.15, "Fe 3d": 0.56, "B 2p": 0.064}}, "structure": {"origin_choice": 2, "cell": {"a": 4.964, "c": 6.815}, "sites": [["Zr", "2a", 0.75, 0.25, 0.75], ["Fe", "8g", 0.25, 0.5064, 0.6146], ["B", "8g", 0.25, 0.0743, 0.9077]], "relaxed_in": "r²SCAN", "starting_structure": "a calculated one from the Alexandria database"}, "ground_state": {"method": "r²SCAN", "program": "our DFT code", "energy_above_hull_meV_per_atom": 210, "magnetic_order": "antiferromagnetic"}, "notes_on_the_results": {"notes": ["Within 1.5 eV of the Fermi level the density of states, per eV and atom and averaged over about 0.1 eV, is highest (1.24) at −0.65 eV. It stays above half of that from −1.73 to −0.08 eV, which reaches beyond those 1.5 eV. Within 1.5 eV of the Fermi level it is lowest (0.17) at +0.15 eV.", "The remaining notes are on the crystal's structure and ground state.", "DFT often gives a metal weak moments that the real one lacks, so this one's may not be real.", "In its magnetic order, a distortion shifts atoms by up to 0.01 Å, which is averaged out in the structure that is given."]}, "run_times": {"this_property": ["Our DFT code, r²SCAN single point with density of states (18 atoms, 245 k-points, 1,690-point k-mesh for the density of states, spin-polarised): 2.3 min on 16 vCPUs (AMD EPYC)."]}}